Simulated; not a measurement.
{"formula": "Tl3Nd2TbTe6", "space_group": "C2/m", "property": "effective masses", "method": {"name": "r²SCAN+rVV10 without spin–orbit coupling or phonons, as the bare bands' conductivity masses, averaged over each edge's carriers at 300 K", "program": "Our DFT code and BoltzTraP2 26.3.1", "known_error": "We have no test with 4f electrons in the core, and in our tests against HSE06 with spin–orbit coupling, r²SCAN's mean masses were 8% off for the electrons of 12 semiconductors and 13% off for the holes of nine, which were mostly too light."}, "notes": ["A carrier's mass is the harmonic mean over directions.", "The distance to the next band is the least at one k-point, among the states within 0.1 eV of the edge.", "Spin–orbit coupling on its heavy atoms can change the masses markedly.", "Real 4f levels, which are left out, can lie within the gap, and then take the place of a band edge.", "Coordinates of k are in the reciprocal axes of the conventional cell.", "The remaining notes are on the crystal's structure and ground state.", "Nd and Tb are calculated as trivalent, with their 4f electrons held in the core, so those moments and levels are left out. Their PAW files are pslibrary's, regenerated with an added f projector that was set by agreement with VASP.", "Without spin–orbit coupling, a narrow gap in r²SCAN+rVV10 of a compound of Sb, Te, Hg or Tl can be too wide as well as too narrow.", "With spin–orbit coupling a gap in r²SCAN+rVV10 is usually too narrow, so it needn't be nearer the real one than the gap without.", "The ground state's values with spin–orbit coupling are our DFT code's without it, plus the changes that VASP finds in r²SCAN, since our DFT code can't add it with our PAW files that hold 4f electrons in the core."], "caution": "The crystal's structure or ground state is in some doubt; see the notes after the results.", "structure": {"cell": {"a": 7.781, "b": 13.475, "c": 8.485, "beta": 107.8}, "sites": [["Tl", "2a", 0, 0, 0], ["Tl", "4g", 0, 0.331, 0], ["Nd", "4h", 0, 0.1663, 0.5], ["Tb", "2d", 0, 0.5, 0.5], ["Te", "4i", 0.2478, 0, 0.7225], ["Te", "8j", 0.2366, 0.3367, 0.7203]], "relaxed_in": "r²SCAN+rVV10", "starting_structure": "a calculated one from the Alexandria database"}, "values": {"electron_mass_mₑ": 0.59, "electron_masses_by_direction_mₑ": {"along a": 0.4, "along b": 0.43, "normal to the ab plane": 3.8}, "electron_density_of_states_mass_mₑ": 2.2, "effective_density_of_conduction_states_at_300_K_per_cm3": 8.4e+19, "conduction_bottom_at": "zone-boundary point k = (0.5, 0.5, −0.5)", "distance_to_the_next_conduction_band_eV": 0.13, "hole_mass_mₑ": 0.22, "hole_masses_by_direction_mₑ": {"normal to the ab plane": 0.18, "along b": 0.25, "along a": 0.25}, "hole_density_of_states_mass_mₑ": 0.22, "effective_density_of_valence_states_at_300_K_per_cm3": 2.5e+18, "valence_top_at": "zone-boundary point k = (0, 0, 0.5)", "distance_to_the_next_valence_band_eV": 0.9}, "ground_state": {"method": "r²SCAN+rVV10", "program": "our DFT code", "energy_above_hull_meV_per_atom": 1, "magnetic_order_without_4f_moments": "none"}, "notes_on_the_results": {"notes": ["The remaining notes are on the crystal's structure and ground state.", "The ground state's band edges weren't searched for again with spin–orbit coupling, so its gap with that may be too wide."]}, "run_times": {"this_property": ["Our DFT code, r²SCAN+rVV10 single point with band energies, 6 runs (12 atoms, 63 k-points): from 24 s (bands at 46 k-points) to 94 s (bands at 320 k-points) on 16 vCPUs (Intel Xeon), summing to 6.1 min.", "BoltzTraP2, band interpolation and Boltzmann transport (12 atoms, 4 bands, 734 irreducible k-points): 28 s on 4 vCPUs (AMD EPYC).", "Together these used 99 vCPU-minutes."]}}